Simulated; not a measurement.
{"formula": "LaBi3Se6", "space_group": "P2_1/m", "property": "point defect", "of": {"defect": "La on Bi's site", "site": ["Bi", "2e", 0.9711, 0.25, 0.6905]}, "method": {"name": "HSE06 supercell at one k-point, with the atoms held where r²SCAN+rVV10 left them after a search in PBEsol, and corrected for its size", "program": "VASP 6.6.1, with our DFT code for the band gap and the permittivities, and pydefect 0.10.1 for the correction"}, "notes": ["Charges from +2 to −2 were calculated, in a supercell of 60 atoms whose images lie 12.1 Å apart. There, at one mean-value k-point, away from Γ, VASP relaxed 18 defect structures with PBEsol, and then, with r²SCAN+rVV10, the best at each charge that the defect held. A relaxation stops, often at its first step in the second functional, once it is predicted to gain under 4 meV more in the first or 8 meV in the second, and that gain is counted. One that runs out of steps may have up to 50 meV left. The size correction (after Kumagai and Oba) uses a static permittivity of 24 to 43 by axis. Of three sites it is on the one that is lowest at a charge of 0, by 0.12 and 0.22 eV in PBEsol. Its other charges were started only there, and on another site its levels may differ.", "Where La has a partly filled d or f shell, its levels are less sure, since its structures and spins come from semilocal functionals, and a hybrid too can misplace such a shell.", "An electron that might trap itself beside it wasn't sought. This La has no valence electron left to give once the defect's charge is 0, so at +2 the further holes are on the host's atoms. Only the nearest neighbours are listed, so longer bonds may be left out.", "The remaining notes are on the crystal's structure and ground state.", "Without spin–orbit coupling, the gap in r²SCAN+rVV10 of a compound of Pb, Bi or Po can be far wider than the real one, as it is in PbTe and Bi₂Te₃.", "With spin–orbit coupling a gap in r²SCAN+rVV10 is usually too narrow, so it needn't be nearer the real one than the gap without."], "caution": "Some of these results are doubtful; see the notes after them.", "values": {"host_band_gap_eV": 1.57, "stable_charges": null, "transition_levels": [{"charges": "+2/0", "above_valence_band_eV": null, "below_conduction_band_eV": null}]}, "structure": {"cell": {"a": 12.213, "b": 4.164, "c": 12.117, "beta": 108.36}, "sites": [["La", "2e", 0.1918, 0.25, 0.0419], ["Bi", "2e", 0.3385, 0.25, 0.4434], ["Bi", "2e", 0.5978, 0.25, 0.1505], ["Bi", "2e", 0.9711, 0.25, 0.6905], ["Se", "2e", 0.1193, 0.25, 0.4758], ["Se", "2e", 0.2439, 0.25, 0.8015], ["Se", "2e", 0.5723, 0.25, 0.3958], ["Se", "2e", 0.6065, 0.25, 0.9229], ["Se", "2e", 0.7701, 0.25, 0.7508], ["Se", "2e", 0.9669, 0.25, 0.1111]], "relaxed_in": "r²SCAN+rVV10", "starting_structure": "a calculated one from the Alexandria database"}, "ground_state": {"method": "r²SCAN+rVV10", "program": "our DFT code", "energy_above_hull_meV_per_atom": 3, "magnetic_order": "none"}, "notes_on_the_results": {"notes": ["VASP then ran HSE06 on two of the defect's structures and on the perfect cell, with the atoms held. Those are the states that were stable in r²SCAN or might become so, with any other spin that lay lowest in PBEsol but that neither of the two could hold, and the hybrid hasn't tested any other charge. The valence-band top is the perfect cell's highest level, moved by r²SCAN's step from its k-point to the true top, and the gap of 1.6 eV is HSE06's by our DFT code. These values leave out spin–orbit coupling, which narrows the ground state's gap by 0.72 eV.", "As the Fermi level rises through the gap, the defect's charge seems to go from +2 to 0. (+2/0) isn't settled: at a charge of +1, its electron might trap itself in so polar a crystal, and no distortion that would trap it was calculated. Whatever that state's energy, the charges +2 and 0 cross 0.00 eV above the valence-band top and 1.57 eV below the conduction-band bottom. The charge of 0 may not be stable at all, since the state at a charge of +1 may lie lower. No negative state was found to be stable in the gap.", "Counting from the valence-band top, the study from r²SCAN+rVV10's energies, in the same gap, has no level in the gap.", "At a charge of 0, it has 7 Se at 3.00 to 3.31 Å, where Bi had 6 Se at 2.77 to 3.18 Å, and lies 0.3 Å off the site. At a charge of +2, it has 6 Se at 2.90 to 3.19 Å, where Bi had 6 Se at 2.77 to 3.18 Å (of which 1 Se is now 3.80 Å away), and lies 0.5 Å off the site, and two Se have formed a bond of 2.41 Å.", "The remaining notes are on the crystal's structure and ground state.", "The ground state's band edges weren't searched for again with spin–orbit coupling, so its gap with that may be too wide."], "on_the_method": {"known_error": "This sort of defect wasn't checked systematically, but donors' levels deeper than 0.1 eV were 0.3 eV from measured ones on average, and anion vacancies' 0.5 eV."}}, "run_times": {"this_property": ["Our DFT code, r²SCAN single point (20 atoms, 18 k-points): 16 s on 4 vCPUs (AMD EPYC).", "Our DFT code, r²SCAN single point (20 atoms, 81 k-points): 19 s on 16 vCPUs (Intel Xeon).", "Our DFT code, r²SCAN single point with band energies, 2 runs (20 atoms, 18 k-points): 16 s (bands at 34 k-points) and 33 s (bands at 67 k-points) on 16 vCPUs (AMD EPYC).", "Our DFT code, r²SCAN single point with band energies, 2 runs (20 atoms): 26 s (18 k-points, bands at 11 k-points) and 33 s (36 k-points, bands at 4 k-points) on 4 vCPUs (AMD EPYC).", "Our DFT code, HSE06 single point with band energies (20 atoms, 36 k-points, bands at 4 k-points): 94 min on 32 vCPUs (AMD EPYC).", "Our DFT code, r²SCAN DFPT Γ-point phonons, permittivity and Born charges with their ground state (20 atoms, 48 k-points, further k-points of its own for the field's response): 6.4 min on 16 vCPUs (AMD EPYC).", "pydefect, finite-size charge corrections, 16 runs: 2 to 3 s each on 4 vCPUs (AMD EPYC), summing to 37 s.", "Its runs, timed or not, include those on the perfect crystal, and the semilocal search for the defect's structures."]}}